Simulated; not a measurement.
{"formula": "Ba4Cr2US9", "space_group": "P321", "property": "effective masses", "method": {"name": "r²SCAN+rVV10 without spin–orbit coupling or phonons, as the bare bands' conductivity masses, averaged over each edge's carriers at 300 K", "program": "The DFT code and BoltzTraP2 26.3.1"}, "notes": ["A carrier's mass is the harmonic mean over directions.", "The distance to the next band is the least at one k-point, among the states within 0.1 eV of the edge.", "The masses are averaged over magnetic domains.", "The moments are held in their order, which a real crystal may have lost at 300 K. Another order, even of nearly the same energy, can halve or double a heavy mass.", "Values are capped at 50 mₑ. A heavier mass is only rough, and the interpolation's noise can make it far too light.", "In reality an actinide's 5f bands are much changed by spin–orbit coupling and by correlation, which are left out, so the figures for any edge that is made of them are only a rough guide.", "The remaining notes are on the crystal's structure and ground state.", "A partly filled 5f shell has several states in r²SCAN, and a calculation can end in one that is up to 0.1 eV per atom above the lowest, with another gap and another ranking of the magnetic orders.", "The ground state's moments on uranium are the spins alone, without the orbital moments that spin–orbit coupling brings. The real moments on uranium, and their order, may be quite different, or they may vanish.", "r²SCAN puts the filled 5f levels of uranium too high and the empty ones too low, so the real gap may be much wider than r²SCAN's.", "r²SCAN+rVV10 can choose the wrong magnetic order, or give one to a crystal that really has none."], "caution": "Some of these results are doubtful; see the notes after them.", "structure": {"cell": {"a": 11.933, "c": 9.596}, "sites": [["Ba", "3e", 0.3737, 0, 0], ["Ba", "3f", 0.3196, 0, 0.5], ["Ba", "6g", 0.0431, 0.7042, 0.2508], ["Cr", "2c", 0, 0, 0.3468], ["Cr", "2d", "1/3", "2/3", 0.1034], ["Cr", "2d", "1/3", "2/3", 0.4146], ["U", "1a", 0, 0, 0], ["U", "2d", "1/3", "2/3", 0.7542], ["S", "3f", 0.8441, 0, 0.5], ["S", "6g", 0.0166, 0.1738, 0.8062], ["S", "6g", 0.1638, 0.5177, 0.2599], ["S", "6g", 0.1773, 0.6804, 0.5637], ["S", "6g", 0.1791, 0.6877, 0.9514]], "relaxed_in": "r²SCAN+rVV10", "starting_structure": "a calculated one from the Materials Project"}, "values": {"electron_mass_mₑ": "over 50", "electron_masses_by_direction_mₑ": {"in the ab plane": "over 50", "along c": "over 50"}, "electron_density_of_states_mass_mₑ": 9.1, "effective_density_of_conduction_states_at_300_K_per_cm3": 6.9e+20, "distance_to_the_next_conduction_band_of_its_spin_eV": 0.2, "hole_mass_mₑ": "over 50", "hole_masses_by_direction_mₑ": {"in the ab plane": "over 50", "along c": "over 50"}, "hole_density_of_states_mass_mₑ": 7.9, "effective_density_of_valence_states_at_300_K_per_cm3": 5.6e+20, "distance_to_the_next_valence_band_of_its_spin_eV": 0.0}, "ground_state": {"method": "r²SCAN+rVV10", "program": "dft", "energy_above_hull_meV_per_atom": 0, "magnetic_order": "antiferromagnetic"}, "notes_on_the_results": {"notes": ["Electrons: 780 mₑ in the ab plane and 1300 along c, with a harmonic mean of 900. Their density-of-states mass, with all bands and valleys, is 9.11 mₑ. At the edge's own wavevector, the next band of its spin lies 0.22 eV higher. Among the states within 0.1 eV of the edge, that vertical distance falls to about 0.20 eV.", "Holes: 65 mₑ in the ab plane and 52 along c, with a harmonic mean of 60. Their density-of-states mass, with all bands and valleys, is 7.92 mₑ. At the edge's own wavevector, the next band of its spin lies 0.06 eV lower. Among the states within 0.1 eV of the edge, that vertical distance falls to zero.", "The gap of these bands, 0.72 eV, is well under HSE06's, 2.16, so their edges may be other states than the real ones, or have other shapes.", "The magnetic cell is twice as large as the crystal's primitive cell. That folds the bands, so the next band can be the same one, brought from another wavevector.", "A check of the slopes at some points suggests that the interpolation makes the holes about 9% too heavy.", "The remaining notes are on the crystal's structure and ground state.", "In its magnetic order, a distortion shifts atoms by up to 0.03 Å, which is averaged out in the structure that is given.", "The ground state's band edges weren't searched for again with spin–orbit coupling, so its gap with that may be too wide."], "on_the_method": {"known_error": "We have no test on magnets or on bands as narrow as its electrons' and holes', whose masses depend strongly on the functional, and whose real carriers often hop as small polarons."}}, "run_times": {"this_property": ["r²SCAN+rVV10 single point with band energies, 8 runs (96 atoms, 24 k-points, spin-polarised): from 5.5 min (bands at 9 k-points) to 27 min (bands at 108 k-points) on 16 vCPUs (AMD EPYC), summing to 2.8 h.", "BoltzTraP2, band interpolation and Boltzmann transport (96 atoms, 34 bands, 14 irreducible k-points): 2 s on 4 vCPUs (Intel Xeon).", "Together these used 44 vCPU-hours."]}}